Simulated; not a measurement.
{"formula": "TaV2", "space_group": "Fd-3m", "property": "relaxed structure and ground state", "method": {"name": "r²SCAN+D4", "program": "dft", "in_general": "The crystal is relaxed with density functional theory in a plane-wave PAW code, using r²SCAN+D4, with spin. That is r²SCAN, a meta-GGA functional, with the D4 correction for dispersion forces. DFT starts from a learned potential's guess (PET-MAD or PET-OMat) where that lies near the starting structure, and from the starting structure too where the guess goes far. A few collinear magnetic orders are tried wherever a moment survives, and the relaxation keeps the starting symmetry unless such an order lowers it. All this is at 0 K, for perfectly ordered crystals, without zero-point energy, spin–orbit coupling or a Hubbard U. D4 adds an attraction between pairs of atoms, whose strength goes by their elements, their numbers of neighbours and their estimated charges, and a term for triples. For many elements the pairs' strength can change abruptly with the number of neighbours, which put steps of up to 40 meV per atom in the energies of their measured crystals as we scaled the cells. Such steps turned up with Be, Na, Mg, K, Ca, Cr, Mn, Fe, Co, Ni, Rb, Sr, Tc, Ru, Pd, In, Sn, Cs, Ba, Eu, Re, Os, Tl and Pb, though seldom with some of them. Smaller ones, of up to about 7 meV per atom, also turned up with some of the other elements, most often Mo and W."}, "values": {"volume_Å3_per_atom": 14.84, "density_g_per_cm3": 10.55, "formation_energy_eV_per_atom": -0.122, "band_gap_eV": 0.0, "magnetic_order": "none"}, "structure": {"origin_choice": 2, "cell": {"a": 7.088}, "sites": [["Ta", "8a", 0.125, 0.125, 0.125], ["V", "16d", 0.5, 0.5, 0.5]], "relaxed_in": "r²SCAN+D4", "starting_structure": "a measured one from the Crystallography Open Database", "before_relaxation": {"space_group": "Fd-3m", "origin_choice": 2, "cell": {"a": 7.16}, "sites": [["Ta", "8a", 0.125, 0.125, 0.125], ["V", "16d", 0.5, 0.5, 0.5]]}}, "measured": ["Measured at an unlisted temperature: a = 7.160 Å (Vestnik Moskovskogo Universiteta, Khimiya 11, 696, 1970; COD 1527465). The relaxed volume is 3.0% smaller."], "notes_on_the_results": {"notes": ["Relaxed TaV₂: space group Fd-3m, 6 atoms in the primitive cell, 14.84 Å³ per atom, 10.55 g/cm³", "Neighbours: Ta has 12 V at 2.94 Å and 4 Ta at 3.07 Å. V has 6 V at 2.51 Å and 6 Ta at 2.94 Å [icosahedron].", "Formation energy: −0.122 eV per atom, from bcc Ta (space group Im-3m) and bcc V (space group Im-3m).", "Magnetism: no moments. No lower state came from starting with parallel or opposed spins. The first, coarse run had moments, which died in the relaxation.", "Band gap (r²SCAN+D4): none, so it is a metal. The density of states at the Fermi level, averaged over about 0.1 eV, is 1.70 per eV per atom."]}, "run_times": {"this_calculation": ["r²SCAN+D4 single point, 12 runs: from 4 s (6 atoms, 5×5×5 k-mesh, spin-polarised) to 47 s (12 atoms, 256 k-points, spin-polarised, light settings) on 4 vCPUs, summing to 3.4 min.", "r²SCAN+D4 relaxation, 2 runs (6 atoms, 432 k-points, spin-polarised, 4 steps): 9 to 11 s each on 4 vCPUs.", "r²SCAN+D4 single point with band energies (6 atoms, 8×8×8 k-mesh, bands at 96 k-points): 5 s on 4 vCPUs (AMD EPYC).", "Together these used 15 vCPU-minutes."]}}